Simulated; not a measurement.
{"formula": "Pb3MnCl8", "space_group": "C222", "property": "relaxed structure and formation energy", "method": {"name": "r²SCAN+U+rVV10 (U = 1.7 eV on Mn)", "program": "dft", "known_error": "On oxides and halides with a U in our tests, it missed measured formation enthalpies by 0.03 eV per atom and volumes by 2% on average. Its competing phases and elements may have used any of our builds. Put on one zero, their energies agreed within 0.13 meV per atom in nine of ten, but about one magnetic run in fifty ended in another state."}, "notes": ["A learned potential took the relaxation's first steps, and DFT finished it. No distortion of lower symmetry was looked for, except any that an order of spins or orbitals brings, so the crystal may be unstable against one.", "The values with spin–orbit coupling rest on a further run, with no atom moved and the spins started along c. All the others leave it out. In our tests on four compounds of Pb, formation energies lay 0.12 eV per atom below measured enthalpies on average without the coupling, and 0.03 below with it.", "The hull is built from a list of measured and predicted phases of these elements, in the same method. Most of those were relaxed by a learned potential and then loosely by DFT, which in a few left the potential's cell as it was.", "The energies of the metals with a U, and of O₂, F₂ and Cl₂, each have a shift that is fitted to measured formation enthalpies.", "A label such as Pb1 counts that element's sites, in the structure's order.", "The formation energy is relative to fcc Pb, Mn's fitted energy and Cl₂'s fitted energy.", "Our list of phases has no other structure of this formula, so none was compared.", "In our tests on five chlorides and bromides, the gap in r²SCAN with a U was up to 1.5 eV too narrow.", "With spin–orbit coupling a gap in r²SCAN+U+rVV10 is usually too narrow, so it needn't be nearer the real one than the gap without.", "r²SCAN+U+rVV10 can choose the wrong magnetic order, or give one to a crystal that really has none."], "caution": "Some of these results are doubtful; see the notes after them.", "values": {"formation_energy_eV_per_atom": -1.356, "energy_above_hull_meV_per_atom": 94, "band_gap_eV": 3.12, "gap_is_direct": false, "least_direct_gap_eV": 3.15, "density_g_per_cm3": 4.18, "volume_Å3_per_atom": 31.8, "magnetic_order": "ferromagnetic", "kind_of_order_is_decided_in_this_method": false, "net_moment_μB_per_formula_unit": 5.0, "formation_energy_with_spin_orbit_eV_per_atom": -1.278, "band_gap_with_spin_orbit_eV": 2.28, "dimensions_of_bonding": 3, "is_polar": false, "nearest_neighbours_Å": {"Mn–Cl": 2.54, "Pb–Cl": 2.84}, "neighbours": {"Pb1": "6 Cl (2 at 2.89 and 4 at 2.91 Å) [PbCl₆ octahedron, angles 78 to 102°]", "Pb2": "6 Cl (2 at 2.84, 2 at 2.88 and 2 at 2.90 Å) [PbCl₆ octahedron, angles 77 to 98°]", "Mn": "6 Cl (2 at 2.54 and 4 at 2.57 Å) [MnCl₆ octahedron]", "Cl1": "3 Pb (2 at 2.88 and 1 at 2.89 Å)", "Cl2": "1 Mn at 2.54 Å and 2 Pb at 2.84 Å", "Cl3": "1 Mn at 2.57 Å and 2 Pb at 2.90 and 2.91 Å"}, "lowest_mixture_of_other_formulas": [{"formula": "PbCl2", "space_group": "Pnma", "share_of_atoms": 0.75, "formation_energy_eV_per_atom": -1.389, "structure_is_from": "the Materials Project"}, {"formula": "MnCl2", "space_group": "R-3m", "share_of_atoms": 0.25, "formation_energy_eV_per_atom": -1.635, "structure_is_from": "the Materials Project"}], "energy_above_that_mixture_meV_per_atom": 94}, "structure": {"cell": {"a": 7.932, "b": 11.784, "c": 8.166}, "sites": [["Pb", "2a", 0, 0, 0], ["Pb", "4k", 0.25, 0.25, 0.7436], ["Mn", "2d", 0, 0, 0.5], ["Cl", "4g", 0, 0.2454, 0], ["Cl", "4h", 0, 0.2156, 0.5], ["Cl", "8l", 0.2295, 0.0048, 0.7227]], "relaxed_in": "r²SCAN+U+rVV10 (U = 1.7 eV on Mn)", "before_relaxation": {"source": "a calculated one from the Alexandria database", "space_group": "C222", "cell": {"a": 8.064, "b": 12.416, "c": 8.216}, "sites": [["Pb", "2a", 0, 0, 0], ["Pb", "4k", 0.25, 0.25, 0.7426], ["Mn", "2d", 0, 0, 0.5], ["Cl", "4g", 0, 0.2352, 0], ["Cl", "4h", 0, 0.2045, 0.5], ["Cl", "8l", 0.2259, 0.0146, 0.7218]]}}, "notes_on_the_results": {"notes": ["Another state ties with parallel spins, which are shown by convention.", "Through its 6 Cl, Pb1 shares edges with 4 Pb and 2 Mn. Through its 6 Cl, Pb2 shares edges with 2 Pb and 2 Mn, and corners with 4 Pb (Pb–Cl–Pb 164 to 178°). Through its 6 Cl, Mn shares edges with 6 Pb.", "The magnetic order is undecided, since the lowest states are too close to rank with confidence. The spins lie 7.1 Å or more apart and hardly couple, so they would be paramagnetic at all but the lowest temperatures.", "Occupations of the d shells' natural orbitals, out of 1 for each spin, with U = 1.7 eV on Mn: Mn, majority 1.00 × 3, 0.99 × 2 and minority 0.09 × 2, 0.02 × 3.", "The band gap is indirect, from Γ to the zone-boundary point k = (0, 1, 0). Both edges of the gap belong to the majority spin. The least direct gap within one spin lies at the zone-boundary point k = (0, 1, 0). Here k is in the reciprocal axes of the conventional cell."]}, "run_times": {"relaxation_and_ground_state": ["The learned potential PET-OMat, first guess at the structure, which DFT may not use (12 atoms): 6 s on 4 vCPUs (AMD EPYC).", "r²SCAN+U+rVV10 single point, 8 runs (spin-polarised): from 24 s (12 atoms, 32 k-points, light settings) to 39 s (12 atoms, 36 k-points) on 4 vCPUs (Intel Xeon), summing to 4.1 min.", "r²SCAN+U+rVV10 single point, 4 runs (spin-polarised): from 9 s (24 atoms, 18 k-points, light settings) to 32 s (24 atoms, 64 k-points) on 16 vCPUs (Intel Xeon), summing to 77 s.", "r²SCAN+U+rVV10 relaxation (12 atoms, 36 k-points, spin-polarised, 7 steps): 21 s on 16 vCPUs (Intel Xeon).", "r²SCAN+U+rVV10 single point with band energies, 2 runs (12 atoms, 128 k-points, spin-polarised): 20 s (bands at 8 k-points) and 44 s (bands at 54 k-points) on 16 vCPUs (Intel Xeon).", "r²SCAN+U+rVV10 single point with band energies (12 atoms, 16 k-points, bands at 12 k-points, spin-polarised): 33 s on 4 vCPUs (Intel Xeon).", "r²SCAN+U+rVV10+SOC single point with band energies, 2 runs (12 atoms, 16 k-points): 21 s (bands at 12 k-points) and 23 s (with a search for the band edges over many further k-points) on 16 vCPUs (Intel Xeon).", "Together these used 74 vCPU-minutes."]}}